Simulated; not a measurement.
{"material": "amorphous In₀.₆Pr₀.₄O₁.₅ on 4H-SiC", "family": "amorphous insulators on GaN and silicon carbide", "design": {"channel": "4H-SiC", "host": "In", "guest": "Pr", "share": 0.4, "nitrogen": 0}, "what": "one periodic stack of amorphous In₀.₆Pr₀.₄O₁.₅ and 4H-SiC(0001), with two interfaces", "formula": "In24Pr16C120H24O72Si120", "method": "Quenched from the melt with the learned potential PET-MAD, and partly relaxed in r²SCAN (our DFT code) with the channel's inner planes held. The barriers use this stack's line-up, HSE06 edges for the channel, and dielectric-dependent PBE0 edges for the vibrating glass. The channel is two mirrored halves, whose backs are capped with hydrogen and face each other across a gap.", "check_against_measurements": {"summary": "Barriers for holes were compared with 18 photoemission values from three groups, mostly of simple oxides on GaN. A change of insulator within one group's values was 0.63 eV off, against 1.03 eV for predicting no change, but among the metal oxides alone it was hardly better than predicting no change. Barriers for electrons failed the same check (1.6 eV off, no better than no change), and oxynitrides, the interface's own dipole and the other properties are unchecked.", "properties": {"barrier for holes": {"bar": "missed, with an error in a change of 0.63 eV, where 0.5 was allowed and predicting no change gives 1.03", "least_change_taken_as_resolved": "0.65 eV"}}, "failed": {"barrier for electrons": "an error in a change of 1.63 eV, against a bar of 0.50 and 1.60 for predicting no change"}}, "known_limit": "Against 12 measured cases on GaN and SiC, ten of this method's conduction edges were within about 0.8 eV, as often high as low. MgO's was about 3 eV too low, and that of an oxide of Al and Ti 1.5 eV too high. So a change in the barrier for electrons between insulators was no better than predicting none. Where our DFT code holds a lanthanide's 4f shell in the core, it uses pslibrary's PAW files with an added f projector. That projector was set by agreement with VASP, so a repeat in VASP isn't wholly independent.", "caveats": ["The learned potential treated Pr as La. DFT has Pr with its 4f shell in the core, so the edges leave out any 4f levels.", "By our own rule, a cell is partly crystallised if its cations' strongest Bragg peak is over half a perfect crystal's. Glassy ones have 0.15 to 0.4 of it, and some lie between.", "The hybrid's gaps of these glasses can miss those of real films by about 2 eV either way. Silica's is 9.9 eV against a measured 8.9 (Afanas'ev and Stesmans, 2000), and MgO's barriers on GaN are 2.3 eV for holes and 0.1 for electrons, against a measured 1.2 and 2.8 (Supardan and colleagues, 2019)."], "quench_ps": 13.8, "partly_crystallised": false, "strongest_bragg_peak_of_the_cations": 0.337, "barriers_ev": {"electrons": null, "holes": null}, "r2scan_gap_at_one_k_point_ev": 0.028, "largest_force_left_ev_angstrom": 0.273, "structure_from_learned_potential": {"lattice_angstrom": [[9.228, 5.328, 0.0], [-9.228, 5.328, 0.0], [0.0, 0.0, 46.122]], "sites_fractional": [["Si", 0.0031, 0.5004, 0.5946], ["Si", 0.1695, 0.8349, 0.5941], ["Si", 0.0027, 0.0008, 0.5955], ["Si", 0.1663, 0.3297, 0.594], ["Si", 0.3351, 0.667, 0.5947], ["Si", 0.3363, 0.1682, 0.5934], ["Si", 0.4972, 0.4985, 0.5957], ["Si", 0.6679, 0.8306, 0.5954], ["Si", 0.5034, 0.0004, 0.5939], ["Si", 0.6711, 0.336, 0.5941], ["Si", 0.8374, 0.6681, 0.5944], ["Si", 0.8355, 0.1658, 0.595], ["C", 0.1684, 0.6674, 0.5808], ["C", 0.3363, 0.0003, 0.5804], ["C", 0.1688, 0.1652, 0.58], ["C", 0.3332, 0.5, 0.5806], ["C", 0.5021, 0.8332, 0.5808], ["C", 0.503, 0.3349, 0.5807], ["C", 0.6675, 0.6646, 0.5813], ["C", 0.8345, 0.9991, 0.5814], ["C", 0.669, 0.1674, 0.5807], ["C", 0.837, 0.5012, 0.5805], ["C", 0.0029, 0.8343, 0.5806], ["C", 0.9999, 0.3328, 0.5807], ["Si", 0.1667, 0.6666, 0.5399], ["Si", 0.3336, 0.9999, 0.5396], ["Si", 0.1668, 0.1662, 0.5397], ["Si", 0.3335, 0.5002, 0.54], ["Si", 0.5004, 0.8332, 0.54], ["Si", 0.5005, 0.334, 0.5399], ["Si", 0.6666, 0.6662, 0.5403], ["Si", 0.8335, 0.9998, 0.5403], ["Si", 0.6671, 0.1667, 0.5398], ["Si", 0.834, 0.5002, 0.5398], ["Si", 0.0004, 0.8336, 0.5399], ["Si", 0.9997, 0.3332, 0.5399], ["C", 0.1667, 0.5, 0.526], ["C", 0.3333, 0.8333, 0.526], ["C", 0.1667, 1.0, 0.526], ["C", 0.3333, 0.3333, 0.526], ["C", 0.5, 0.6667, 0.526], ["C", 0.5, 0.1667, 0.526], ["C", 0.6667, 0.5, 0.526], ["C", 0.8333, 0.8333, 0.526], ["C", 0.6667, 1.0, 0.526], ["C", 0.8333, 0.3333, 0.526], ["C", 0.0, 0.6667, 0.526], ["C", 0.0, 0.1667, 0.526], ["Si", 0.1667, 0.5, 0.485], ["Si", 0.3333, 0.8333, 0.485], ["Si", 0.1667, 1.0, 0.485], ["Si", 0.3333, 0.3333, 0.485], ["Si", 0.5, 0.6667, 0.485], ["Si", 0.5, 0.1667, 0.485], ["Si", 0.6667, 0.5, 0.485], ["Si", 0.8333, 0.8333, 0.485], ["Si", 0.6667, 1.0, 0.485], ["Si", 0.8333, 0.3333, 0.485], ["Si", 0.0, 0.6667, 0.485], ["Si", 0.0, 0.1667, 0.485], ["C", 0.1667, 0.6667, 0.4713], ["C", 0.3333, 0.0, 0.4713], ["C", 0.1667, 0.1667, 0.4713], ["C", 0.3333, 0.5, 0.4713], ["C", 0.5, 0.8333, 0.4713], ["C", 0.5, 0.3333, 0.4713], ["C", 0.6667, 0.6667, 0.4713], ["C", 0.8333, 0.0, 0.4713], ["C", 0.6667, 0.1667, 0.4713], ["C", 0.8333, 0.5, 0.4713], ["C", 0.0, 0.8333, 0.4713], ["C", 0.0, 0.3333, 0.4713], ["Si", 0.1667, 0.6667, 0.4304], ["Si", 0.3333, 0.0, 0.4304], ["Si", 0.1667, 0.1667, 0.4304], ["Si", 0.3333, 0.5, 0.4304], ["Si", 0.5, 0.8333, 0.4304], ["Si", 0.5, 0.3333, 0.4304], ["Si", 0.6667, 0.6667, 0.4304], ["Si", 0.8333, 0.0, 0.4304], ["Si", 0.6667, 0.1667, 0.4304], ["Si", 0.8333, 0.5, 0.4304], ["Si", 0.0, 0.8333, 0.4304], ["Si", 0.0, 0.3333, 0.4304], ["C", 1.0, 0.5, 0.4169], ["C", 0.1667, 0.8333, 0.4169], ["C", 0.0, 0.0, 0.4169], ["C", 0.1667, 0.3333, 0.4169], ["C", 0.3333, 0.6667, 0.4169], ["C", 0.3333, 0.1667, 0.4169], ["C", 0.5, 0.5, 0.4169], ["C", 0.6667, 0.8333, 0.4169], ["C", 0.5, 1.0, 0.4169], ["C", 0.6667, 0.3333, 0.4169], ["C", 0.8333, 0.6667, 0.4169], ["C", 0.8333, 0.1667, 0.4169], ["Si", 1.0, 0.5, 0.3758], ["Si", 0.1667, 0.8333, 0.3758], ["Si", 0.0, 0.0, 0.3758], ["Si", 0.1667, 0.3333, 0.3758], ["Si", 0.3333, 0.6667, 0.3758], ["Si", 0.3333, 0.1667, 0.3758], ["Si", 0.5, 0.5, 0.3758], ["Si", 0.6667, 0.8333, 0.3758], ["Si", 0.5, 1.0, 0.3758], ["Si", 0.6667, 0.3333, 0.3758], ["Si", 0.8333, 0.6667, 0.3758], ["Si", 0.8333, 0.1667, 0.3758], ["C", 0.1667, 0.6667, 0.3621], ["C", 0.3333, 0.0, 0.3621], ["C", 0.1667, 0.1667, 0.3621], ["C", 0.3333, 0.5, 0.3621], ["C", 0.5, 0.8333, 0.3621], ["C", 0.5, 0.3333, 0.3621], ["C", 0.6667, 0.6667, 0.3621], ["C", 0.8333, 0.0, 0.3621], ["C", 0.6667, 0.1667, 0.3621], ["C", 0.8333, 0.5, 0.3621], ["C", 0.0, 0.8333, 0.3621], ["C", 0.0, 0.3333, 0.3621], ["H", 0.1667, 0.6667, 0.3389], ["H", 0.3333, 0.0, 0.3389], ["H", 0.1667, 0.1667, 0.3389], ["H", 0.3333, 0.5, 0.3389], ["H", 0.5, 0.8333, 0.3389], ["H", 0.5, 0.3333, 0.3389], ["H", 0.6667, 0.6667, 0.3389], ["H", 0.8333, 0.0, 0.3389], ["H", 0.6667, 0.1667, 0.3389], ["H", 0.8333, 0.5, 0.3389], ["H", 0.0, 0.8333, 0.3389], ["H", 0.0, 0.3333, 0.3389], ["Si", 0.9986, 0.5011, 0.9997], ["Si", 0.1655, 0.8324, 0.9997], ["Si", 0.9969, 0.0025, 0.0002], ["Si", 0.1627, 0.3326, 0.9993], ["Si", 0.3326, 0.6694, 0.9985], ["Si", 0.3307, 0.1661, 0.9992], ["Si", 0.4979, 0.4996, 0.999], ["Si", 0.6643, 0.8362, 0.9995], ["Si", 0.4993, 0.0027, 0.9987], ["Si", 0.6657, 0.3362, 0.9996], ["Si", 0.8329, 0.6687, 0.9999], ["Si", 0.8295, 0.1655, 0.9992], ["C", 0.1656, 0.6662, 0.0134], ["C", 0.3319, 0.9999, 0.0132], ["C", 0.1657, 0.1683, 0.0137], ["C", 0.3316, 0.5013, 0.0126], ["C", 0.498, 0.8353, 0.0131], ["C", 0.498, 0.3339, 0.0134], ["C", 0.665, 0.668, 0.013], ["C", 0.8298, 0.0002, 0.014], ["C", 0.6644, 0.1683, 0.0133], ["C", 0.833, 0.502, 0.0135], ["C", 0.9994, 0.8346, 0.0135], ["C", 0.9971, 0.3337, 0.0133], ["Si", 0.1667, 0.6665, 0.0543], ["Si", 0.3332, 0.0, 0.0541], ["Si", 0.1667, 0.1671, 0.0543], ["Si", 0.333, 0.5003, 0.0539], ["Si", 0.4996, 0.8338, 0.0541], ["Si", 0.4995, 0.3333, 0.0542], ["Si", 0.6664, 0.6669, 0.0541], ["Si", 0.8325, 0.0, 0.0544], ["Si", 0.6661, 0.1668, 0.0541], ["Si", 0.8334, 0.5002, 0.0544], ["Si", 1.0, 0.8336, 0.0543], ["Si", 0.9995, 0.3333, 0.0542], ["C", 0.1667, 0.5, 0.0681], ["C", 0.3333, 0.8333, 0.0681], ["C", 0.1667, 1.0, 0.0681], ["C", 0.3333, 0.3333, 0.0681], ["C", 0.5, 0.6667, 0.0681], ["C", 0.5, 0.1667, 0.0681], ["C", 0.6667, 0.5, 0.0681], ["C", 0.8333, 0.8333, 0.0681], ["C", 0.6667, 1.0, 0.0681], ["C", 0.8333, 0.3333, 0.0681], ["C", 0.0, 0.6667, 0.0681], ["C", 0.0, 0.1667, 0.0681], ["Si", 0.1667, 0.5, 0.1092], ["Si", 0.3333, 0.8333, 0.1092], ["Si", 0.1667, 1.0, 0.1092], ["Si", 0.3333, 0.3333, 0.1092], ["Si", 0.5, 0.6667, 0.1092], ["Si", 0.5, 0.1667, 0.1092], ["Si", 0.6667, 0.5, 0.1092], ["Si", 0.8333, 0.8333, 0.1092], ["Si", 0.6667, 1.0, 0.1092], ["Si", 0.8333, 0.3333, 0.1092], ["Si", 0.0, 0.6667, 0.1092], ["Si", 0.0, 0.1667, 0.1092], ["C", 0.1667, 0.6667, 0.1229], ["C", 0.3333, 0.0, 0.1229], ["C", 0.1667, 0.1667, 0.1229], ["C", 0.3333, 0.5, 0.1229], ["C", 0.5, 0.8333, 0.1229], ["C", 0.5, 0.3333, 0.1229], ["C", 0.6667, 0.6667, 0.1229], ["C", 0.8333, 0.0, 0.1229], ["C", 0.6667, 0.1667, 0.1229], ["C", 0.8333, 0.5, 0.1229], ["C", 0.0, 0.8333, 0.1229], ["C", 0.0, 0.3333, 0.1229], ["Si", 0.1667, 0.6667, 0.1638], ["Si", 0.3333, 0.0, 0.1638], ["Si", 0.1667, 0.1667, 0.1638], ["Si", 0.3333, 0.5, 0.1638], ["Si", 0.5, 0.8333, 0.1638], ["Si", 0.5, 0.3333, 0.1638], ["Si", 0.6667, 0.6667, 0.1638], ["Si", 0.8333, 0.0, 0.1638], ["Si", 0.6667, 0.1667, 0.1638], ["Si", 0.8333, 0.5, 0.1638], ["Si", 0.0, 0.8333, 0.1638], ["Si", 0.0, 0.3333, 0.1638], ["C", 1.0, 0.5, 0.1773], ["C", 0.1667, 0.8333, 0.1773], ["C", 0.0, 0.0, 0.1773], ["C", 0.1667, 0.3333, 0.1773], ["C", 0.3333, 0.6667, 0.1773], ["C", 0.3333, 0.1667, 0.1773], ["C", 0.5, 0.5, 0.1773], ["C", 0.6667, 0.8333, 0.1773], ["C", 0.5, 1.0, 0.1773], ["C", 0.6667, 0.3333, 0.1773], ["C", 0.8333, 0.6667, 0.1773], ["C", 0.8333, 0.1667, 0.1773], ["Si", 1.0, 0.5, 0.2184], ["Si", 0.1667, 0.8333, 0.2184], ["Si", 0.0, 0.0, 0.2184], ["Si", 0.1667, 0.3333, 0.2184], ["Si", 0.3333, 0.6667, 0.2184], ["Si", 0.3333, 0.1667, 0.2184], ["Si", 0.5, 0.5, 0.2184], ["Si", 0.6667, 0.8333, 0.2184], ["Si", 0.5, 1.0, 0.2184], ["Si", 0.6667, 0.3333, 0.2184], ["Si", 0.8333, 0.6667, 0.2184], ["Si", 0.8333, 0.1667, 0.2184], ["C", 0.1667, 0.6667, 0.232], ["C", 0.3333, 0.0, 0.232], ["C", 0.1667, 0.1667, 0.232], ["C", 0.3333, 0.5, 0.232], ["C", 0.5, 0.8333, 0.232], ["C", 0.5, 0.3333, 0.232], ["C", 0.6667, 0.6667, 0.232], ["C", 0.8333, 0.0, 0.232], ["C", 0.6667, 0.1667, 0.232], ["C", 0.8333, 0.5, 0.232], ["C", 0.0, 0.8333, 0.232], ["C", 0.0, 0.3333, 0.232], ["H", 0.1667, 0.6667, 0.2552], ["H", 0.3333, 0.0, 0.2552], ["H", 0.1667, 0.1667, 0.2552], ["H", 0.3333, 0.5, 0.2552], ["H", 0.5, 0.8333, 0.2552], ["H", 0.5, 0.3333, 0.2552], ["H", 0.6667, 0.6667, 0.2552], ["H", 0.8333, 0.0, 0.2552], ["H", 0.6667, 0.1667, 0.2552], ["H", 0.8333, 0.5, 0.2552], ["H", 0.0, 0.8333, 0.2552], ["H", 0.0, 0.3333, 0.2552], ["O", 0.8132, 0.3319, 0.9127], ["O", 0.8527, 0.5433, 0.8533], ["In", 0.385, 0.3257, 0.7163], ["Pr", 0.4136, 0.8169, 0.7831], ["In", 0.5143, 0.1883, 0.6565], ["O", 0.9798, 0.9482, 0.8653], ["O", 0.3124, 0.0312, 0.834], ["Pr", 0.5391, 0.0587, 0.859], ["Pr", 0.7489, 0.3268, 0.7965], ["O", 0.6703, 0.6712, 0.8519], ["O", 0.8465, 0.6686, 0.6296], ["O", 0.3308, 0.1623, 0.9642], ["In", 0.9743, 0.3092, 0.9375], ["In", 0.1722, 0.5249, 0.8064], ["O", 0.3444, 0.0135, 0.6813], ["Pr", 0.532, 0.5079, 0.7805], ["O", 0.1624, 0.7115, 0.7956], ["In", 0.8331, 0.5101, 0.9352], ["O", 0.4898, 0.6685, 0.9131], ["In", 0.6619, 0.6737, 0.9381], ["O", 0.4977, 0.4997, 0.9636], ["O", 0.7007, 0.6405, 0.7187], ["O", 0.6797, 0.5273, 0.9079], ["O", 0.0068, 0.0008, 0.6302], ["O", 0.2821, 0.2757, 0.7581], ["Pr", 0.4473, 0.6653, 0.8612], ["O", 0.1986, 0.1983, 0.6903], ["O", 0.915, 0.1143, 0.7522], ["O", 0.4203, 0.8417, 0.8328], ["O", 0.4207, 0.5329, 0.7013], ["O", 0.0162, 0.3518, 0.6892], ["In", 0.847, 0.0072, 0.8937], ["O", 0.0333, 0.853, 0.8107], ["O", 0.9977, 0.5044, 0.9635], ["O", 0.008, 0.5045, 0.6305], ["O", 0.3846, 0.4284, 0.8707], ["In", 0.1816, 0.684, 0.9321], ["O", 0.2703, 0.1675, 0.9093], ["O", 0.5084, 0.8652, 0.69], ["In", 0.0295, 0.4579, 0.727], ["O", 0.1818, 0.6834, 0.6846], ["O", 0.8405, 0.51, 0.6817], ["O", 0.0086, 0.2133, 0.8981], ["O", 0.3441, 0.1678, 0.6289], ["O", 0.1449, 0.4914, 0.913], ["O", 0.3527, 0.941, 0.7463], ["In", 0.7578, 0.9896, 0.7824], ["O", 0.1588, 0.3181, 0.6283], ["Pr", 0.6631, 0.5884, 0.6657], ["Pr", 0.3166, 0.4149, 0.9243], ["O", 0.0423, 0.8608, 0.685], ["O", 0.6547, 0.8342, 0.964], ["Pr", 0.2568, 0.1897, 0.8604], ["O", 0.3348, 0.6795, 0.9629], ["O", 0.6038, 0.7971, 0.7594], ["O", 0.5398, 0.313, 0.7465], ["O", 0.1744, 0.5741, 0.8505], ["O", 0.8232, 0.1602, 0.9644], ["O", 0.1762, 0.4795, 0.7582], ["O", 0.1545, 0.3324, 0.9641], ["In", 0.9265, 0.9597, 0.8224], ["O", 0.979, 0.3359, 0.804], ["O", 0.5087, 0.2406, 0.8775], ["In", 0.1745, 0.044, 0.6578], ["O", 0.6804, 0.3411, 0.6296], ["O", 0.0084, 0.6905, 0.9082], ["In", 0.9894, 0.7268, 0.7744], ["In", 0.0106, 0.6796, 0.6585], ["Pr", 0.2742, 0.0777, 0.7845], ["In", 0.5102, 0.8592, 0.9334], ["In", 0.7604, 0.4932, 0.7279], ["O", 0.641, 0.9694, 0.8949], ["O", 0.1624, 0.8243, 0.9644], ["In", 0.8576, 0.3401, 0.6597], ["O", 0.5438, 0.3417, 0.6874], ["O", 0.9941, 0.0061, 0.9657], ["In", 0.0932, 0.2653, 0.7754], ["O", 0.6632, 0.822, 0.6305], ["O", 0.668, 0.3464, 0.9644], ["Pr", 0.5785, 0.1236, 0.7259], ["O", 0.6807, 0.1605, 0.6788], ["O", 0.3327, 0.6703, 0.6301], ["O", 0.8102, 0.3344, 0.7405], ["O", 0.5389, 0.3579, 0.8148], ["Pr", 0.9488, 0.388, 0.8697], ["O", 0.8406, 0.8349, 0.9144], ["O", 0.4861, 0.494, 0.6306], ["Pr", 0.5031, 0.1903, 0.9293], ["In", 0.5801, 0.7474, 0.715], ["Pr", 0.1619, 0.7866, 0.8457], ["In", 0.6064, 0.4453, 0.8585], ["Pr", 0.9829, 0.0171, 0.7146], ["O", 0.8298, 0.6668, 0.9642], ["In", 0.3523, 0.8366, 0.6587], ["O", 0.0114, 0.6422, 0.7345], ["O", 0.6176, 0.0724, 0.7783], ["O", 0.7484, 0.2236, 0.8408], ["Pr", 0.2418, 0.4679, 0.6649], ["O", 0.1771, 0.8405, 0.6301], ["O", 0.8314, 0.1652, 0.6306], ["In", 0.1838, 0.8424, 0.716], ["O", 0.5079, 0.0029, 0.63], ["O", 0.0844, 0.9259, 0.7494], ["O", 0.3916, 0.5873, 0.8052], ["O", 0.343, 0.8707, 0.9083], ["In", 0.8478, 0.7069, 0.8796], ["O", 0.7714, 0.8956, 0.6903], ["O", 0.1298, 0.1569, 0.8106], ["In", 0.6961, 0.9844, 0.6594], ["O", 0.5024, 0.0087, 0.9631], ["O", 0.7788, 0.5573, 0.776], ["Pr", 0.1, 0.9525, 0.9315]]}, "structure_after_r2scan": {"lattice_angstrom": [[9.228, 5.328, 0.0], [-9.228, 5.328, 0.0], [0.0, 0.0, 46.122]], "sites_fractional": [["Si", 0.0039, 0.5, 0.5948], ["Si", 0.1705, 0.835, 0.594], ["Si", 0.0036, 0.0004, 0.5956], ["Si", 0.168, 0.3288, 0.5941], ["Si", 0.336, 0.6667, 0.5946], ["Si", 0.3386, 0.1683, 0.5937], ["Si", 0.4998, 0.4983, 0.5953], ["Si", 0.6688, 0.8301, 0.5955], ["Si", 0.5046, 0.0002, 0.5942], ["Si", 0.6716, 0.335, 0.5945], ["Si", 0.8377, 0.6679, 0.5942], ["Si", 0.8364, 0.1651, 0.5955], ["C", 0.1685, 0.6666, 0.5808], ["C", 0.3371, 0.9999, 0.5806], ["C", 0.1696, 0.1638, 0.5802], ["C", 0.3337, 0.499, 0.5807], ["C", 0.5026, 0.8327, 0.5809], ["C", 0.5039, 0.3339, 0.5807], ["C", 0.6681, 0.6645, 0.581], ["C", 0.8347, 0.9982, 0.5815], ["C", 0.6697, 0.1667, 0.5809], ["C", 0.8371, 0.5, 0.5807], ["C", 0.0031, 0.8336, 0.5806], ["C", 0.0005, 0.3319, 0.581], ["Si", 0.167, 0.6667, 0.5399], ["Si", 0.3342, 0.0002, 0.5397], ["Si", 0.1674, 0.1662, 0.5398], ["Si", 0.3338, 0.5003, 0.54], ["Si", 0.5008, 0.8334, 0.54], ["Si", 0.5011, 0.334, 0.5399], ["Si", 0.667, 0.6666, 0.5401], ["Si", 0.8339, 1.0, 0.5404], ["Si", 0.6676, 0.1669, 0.54], ["Si", 0.8342, 0.5002, 0.5399], ["Si", 0.0009, 0.834, 0.5399], ["Si", 0.0, 0.3333, 0.5401], ["C", 0.1667, 0.5, 0.526], ["C", 0.3333, 0.8333, 0.526], ["C", 0.1667, 1.0, 0.526], ["C", 0.3333, 0.3333, 0.526], ["C", 0.5, 0.6667, 0.526], ["C", 0.5, 0.1667, 0.526], ["C", 0.6667, 0.5, 0.526], ["C", 0.8333, 0.8333, 0.526], ["C", 0.6667, 1.0, 0.526], ["C", 0.8333, 0.3333, 0.526], ["C", 0.0, 0.6667, 0.526], ["C", 0.0, 0.1667, 0.526], ["Si", 0.1667, 0.5, 0.485], ["Si", 0.3333, 0.8333, 0.485], ["Si", 0.1667, 1.0, 0.485], ["Si", 0.3333, 0.3333, 0.485], ["Si", 0.5, 0.6667, 0.485], ["Si", 0.5, 0.1667, 0.485], ["Si", 0.6667, 0.5, 0.485], ["Si", 0.8333, 0.8333, 0.485], ["Si", 0.6667, 1.0, 0.485], ["Si", 0.8333, 0.3333, 0.485], ["Si", 0.0, 0.6667, 0.485], ["Si", 0.0, 0.1667, 0.485], ["C", 0.1667, 0.6667, 0.4713], ["C", 0.3333, 0.0, 0.4713], ["C", 0.1667, 0.1667, 0.4713], ["C", 0.3333, 0.5, 0.4713], ["C", 0.5, 0.8333, 0.4713], ["C", 0.5, 0.3333, 0.4713], ["C", 0.6667, 0.6667, 0.4713], ["C", 0.8333, 0.0, 0.4713], ["C", 0.6667, 0.1667, 0.4713], ["C", 0.8333, 0.5, 0.4713], ["C", 0.0, 0.8333, 0.4713], ["C", 0.0, 0.3333, 0.4713], ["Si", 0.1667, 0.6667, 0.4304], ["Si", 0.3333, 0.0, 0.4304], ["Si", 0.1667, 0.1667, 0.4304], ["Si", 0.3333, 0.5, 0.4304], ["Si", 0.5, 0.8333, 0.4304], ["Si", 0.5, 0.3333, 0.4304], ["Si", 0.6667, 0.6667, 0.4304], ["Si", 0.8333, 0.0, 0.4304], ["Si", 0.6667, 0.1667, 0.4304], ["Si", 0.8333, 0.5, 0.4304], ["Si", 0.0, 0.8333, 0.4304], ["Si", 0.0, 0.3333, 0.4304], ["C", 1.0, 0.5, 0.4169], ["C", 0.1667, 0.8333, 0.4169], ["C", 0.0, 0.0, 0.4169], ["C", 0.1667, 0.3333, 0.4169], ["C", 0.3333, 0.6667, 0.4169], ["C", 0.3333, 0.1667, 0.4169], ["C", 0.5, 0.5, 0.4169], ["C", 0.6667, 0.8333, 0.4169], ["C", 0.5, 1.0, 0.4169], ["C", 0.6667, 0.3333, 0.4169], ["C", 0.8333, 0.6667, 0.4169], ["C", 0.8333, 0.1667, 0.4169], ["Si", 1.0, 0.5, 0.3758], ["Si", 0.1667, 0.8333, 0.3758], ["Si", 0.0, 0.0, 0.3758], ["Si", 0.1667, 0.3333, 0.3758], ["Si", 0.3333, 0.6667, 0.3758], ["Si", 0.3333, 0.1667, 0.3758], ["Si", 0.5, 0.5, 0.3758], ["Si", 0.6667, 0.8333, 0.3758], ["Si", 0.5, 1.0, 0.3758], ["Si", 0.6667, 0.3333, 0.3758], ["Si", 0.8333, 0.6667, 0.3758], ["Si", 0.8333, 0.1667, 0.3758], ["C", 0.1667, 0.6667, 0.3621], ["C", 0.3333, 0.0, 0.3621], ["C", 0.1667, 0.1667, 0.3621], ["C", 0.3333, 0.5, 0.3621], ["C", 0.5, 0.8333, 0.3621], ["C", 0.5, 0.3333, 0.3621], ["C", 0.6667, 0.6667, 0.3621], ["C", 0.8333, 0.0, 0.3621], ["C", 0.6667, 0.1667, 0.3621], ["C", 0.8333, 0.5, 0.3621], ["C", 0.0, 0.8333, 0.3621], ["C", 0.0, 0.3333, 0.3621], ["H", 0.1667, 0.6667, 0.3389], ["H", 0.3333, 0.0, 0.3389], ["H", 0.1667, 0.1667, 0.3389], ["H", 0.3333, 0.5, 0.3389], ["H", 0.5, 0.8333, 0.3389], ["H", 0.5, 0.3333, 0.3389], ["H", 0.6667, 0.6667, 0.3389], ["H", 0.8333, 0.0, 0.3389], ["H", 0.6667, 0.1667, 0.3389], ["H", 0.8333, 0.5, 0.3389], ["H", 0.0, 0.8333, 0.3389], ["H", 0.0, 0.3333, 0.3389], ["Si", 0.9988, 0.5018, 0.9995], ["Si", 0.1657, 0.8338, 0.9999], ["Si", 0.9967, 0.0031, 0.0001], ["Si", 0.1635, 0.3335, 0.9987], ["Si", 0.333, 0.6708, 0.9982], ["Si", 0.33, 0.1657, 0.9992], ["Si", 0.4977, 0.5004, 0.9979], ["Si", 0.6644, 0.8364, 0.9991], ["Si", 0.5003, 0.003, 0.9988], ["Si", 0.6653, 0.3359, 0.9988], ["Si", 0.8317, 0.6688, 0.9995], ["Si", 0.831, 0.167, 0.9989], ["C", 0.1649, 0.6659, 0.0135], ["C", 0.3317, 0.9994, 0.0136], ["C", 0.1645, 0.1679, 0.0137], ["C", 0.3309, 0.5008, 0.0123], ["C", 0.4976, 0.8347, 0.0133], ["C", 0.4968, 0.3333, 0.013], ["C", 0.6634, 0.667, 0.0128], ["C", 0.8282, 0.9997, 0.014], ["C", 0.664, 0.1683, 0.0134], ["C", 0.8314, 0.5009, 0.0133], ["C", 0.9976, 0.8337, 0.0137], ["C", 0.9971, 0.3336, 0.0133], ["Si", 0.167, 0.6668, 0.0542], ["Si", 0.3338, 0.0005, 0.0542], ["Si", 0.167, 0.1676, 0.0542], ["Si", 0.3335, 0.5006, 0.0536], ["Si", 0.5, 0.8341, 0.054], ["Si", 0.4999, 0.3339, 0.0539], ["Si", 0.6663, 0.6671, 0.0539], ["Si", 0.8327, 0.0003, 0.0544], ["Si", 0.6667, 0.1674, 0.0541], ["Si", 0.8334, 0.5004, 0.0541], ["Si", 1.0, 0.8338, 0.0543], ["Si", 1.0, 0.3337, 0.0541], ["C", 0.1667, 0.5, 0.0681], ["C", 0.3333, 0.8333, 0.0681], ["C", 0.1667, 1.0, 0.0681], ["C", 0.3333, 0.3333, 0.0681], ["C", 0.5, 0.6667, 0.0681], ["C", 0.5, 0.1667, 0.0681], ["C", 0.6667, 0.5, 0.0681], ["C", 0.8333, 0.8333, 0.0681], ["C", 0.6667, 1.0, 0.0681], ["C", 0.8333, 0.3333, 0.0681], ["C", 0.0, 0.6667, 0.0681], ["C", 0.0, 0.1667, 0.0681], ["Si", 0.1667, 0.5, 0.1092], ["Si", 0.3333, 0.8333, 0.1092], ["Si", 0.1667, 1.0, 0.1092], ["Si", 0.3333, 0.3333, 0.1092], ["Si", 0.5, 0.6667, 0.1092], ["Si", 0.5, 0.1667, 0.1092], ["Si", 0.6667, 0.5, 0.1092], ["Si", 0.8333, 0.8333, 0.1092], ["Si", 0.6667, 1.0, 0.1092], ["Si", 0.8333, 0.3333, 0.1092], ["Si", 0.0, 0.6667, 0.1092], ["Si", 0.0, 0.1667, 0.1092], ["C", 0.1667, 0.6667, 0.1229], ["C", 0.3333, 0.0, 0.1229], ["C", 0.1667, 0.1667, 0.1229], ["C", 0.3333, 0.5, 0.1229], ["C", 0.5, 0.8333, 0.1229], ["C", 0.5, 0.3333, 0.1229], ["C", 0.6667, 0.6667, 0.1229], ["C", 0.8333, 0.0, 0.1229], ["C", 0.6667, 0.1667, 0.1229], ["C", 0.8333, 0.5, 0.1229], ["C", 0.0, 0.8333, 0.1229], ["C", 0.0, 0.3333, 0.1229], ["Si", 0.1667, 0.6667, 0.1638], ["Si", 0.3333, 0.0, 0.1638], ["Si", 0.1667, 0.1667, 0.1638], ["Si", 0.3333, 0.5, 0.1638], ["Si", 0.5, 0.8333, 0.1638], ["Si", 0.5, 0.3333, 0.1638], ["Si", 0.6667, 0.6667, 0.1638], ["Si", 0.8333, 0.0, 0.1638], ["Si", 0.6667, 0.1667, 0.1638], ["Si", 0.8333, 0.5, 0.1638], ["Si", 0.0, 0.8333, 0.1638], ["Si", 0.0, 0.3333, 0.1638], ["C", 1.0, 0.5, 0.1773], ["C", 0.1667, 0.8333, 0.1773], ["C", 0.0, 0.0, 0.1773], ["C", 0.1667, 0.3333, 0.1773], ["C", 0.3333, 0.6667, 0.1773], ["C", 0.3333, 0.1667, 0.1773], ["C", 0.5, 0.5, 0.1773], ["C", 0.6667, 0.8333, 0.1773], ["C", 0.5, 1.0, 0.1773], ["C", 0.6667, 0.3333, 0.1773], ["C", 0.8333, 0.6667, 0.1773], ["C", 0.8333, 0.1667, 0.1773], ["Si", 1.0, 0.5, 0.2184], ["Si", 0.1667, 0.8333, 0.2184], ["Si", 0.0, 0.0, 0.2184], ["Si", 0.1667, 0.3333, 0.2184], ["Si", 0.3333, 0.6667, 0.2184], ["Si", 0.3333, 0.1667, 0.2184], ["Si", 0.5, 0.5, 0.2184], ["Si", 0.6667, 0.8333, 0.2184], ["Si", 0.5, 1.0, 0.2184], ["Si", 0.6667, 0.3333, 0.2184], ["Si", 0.8333, 0.6667, 0.2184], ["Si", 0.8333, 0.1667, 0.2184], ["C", 0.1667, 0.6667, 0.232], ["C", 0.3333, 0.0, 0.232], ["C", 0.1667, 0.1667, 0.232], ["C", 0.3333, 0.5, 0.232], ["C", 0.5, 0.8333, 0.232], ["C", 0.5, 0.3333, 0.232], ["C", 0.6667, 0.6667, 0.232], ["C", 0.8333, 0.0, 0.232], ["C", 0.6667, 0.1667, 0.232], ["C", 0.8333, 0.5, 0.232], ["C", 0.0, 0.8333, 0.232], ["C", 0.0, 0.3333, 0.232], ["H", 0.1667, 0.6667, 0.2552], ["H", 0.3333, 0.0, 0.2552], ["H", 0.1667, 0.1667, 0.2552], ["H", 0.3333, 0.5, 0.2552], ["H", 0.5, 0.8333, 0.2552], ["H", 0.5, 0.3333, 0.2552], ["H", 0.6667, 0.6667, 0.2552], ["H", 0.8333, 0.0, 0.2552], ["H", 0.6667, 0.1667, 0.2552], ["H", 0.8333, 0.5, 0.2552], ["H", 0.0, 0.8333, 0.2552], ["H", 0.0, 0.3333, 0.2552], ["O", 0.8221, 0.3398, 0.9115], ["O", 0.9343, 0.6021, 0.8541], ["In", 0.3944, 0.3511, 0.7146], ["Pr", 0.4312, 0.8219, 0.7833], ["In", 0.5172, 0.1873, 0.6579], ["O", 0.9914, 0.9628, 0.8635], ["O", 0.3352, 0.0454, 0.832], ["Pr", 0.5569, 0.0756, 0.8567], ["Pr", 0.7483, 0.3261, 0.7941], ["O", 0.6802, 0.6699, 0.8525], ["O", 0.8442, 0.668, 0.6294], ["O", 0.324, 0.1555, 0.9644], ["In", 0.9746, 0.3109, 0.9368], ["In", 0.1858, 0.5251, 0.8049], ["O", 0.3442, 0.0111, 0.6811], ["Pr", 0.5436, 0.5035, 0.781], ["O", 0.1769, 0.7121, 0.794], ["In", 0.8319, 0.5087, 0.9352], ["O", 0.4899, 0.6706, 0.9123], ["In", 0.6652, 0.6781, 0.9365], ["O", 0.4957, 0.5007, 0.9624], ["O", 0.6167, 0.5653, 0.7283], ["O", 0.6863, 0.5326, 0.9065], ["O", 0.0052, 0.9977, 0.6305], ["O", 0.3061, 0.2978, 0.7564], ["Pr", 0.4592, 0.6726, 0.8597], ["O", 0.2013, 0.2021, 0.6902], ["O", 0.9299, 0.126, 0.7485], ["O", 0.4403, 0.8517, 0.833], ["O", 0.4304, 0.5441, 0.6916], ["O", 0.0114, 0.3551, 0.6888], ["In", 0.8517, 0.0142, 0.8909], ["O", 0.0558, 0.8651, 0.8088], ["O", 0.9978, 0.5041, 0.9637], ["O", 0.0086, 0.5035, 0.6309], ["O", 0.3813, 0.4257, 0.8703], ["In", 0.1825, 0.689, 0.9329], ["O", 0.2656, 0.1667, 0.9095], ["O", 0.5132, 0.8673, 0.69], ["In", 0.031, 0.4559, 0.7278], ["O", 0.1835, 0.6833, 0.6836], ["O", 0.8318, 0.5205, 0.681], ["O", 0.0115, 0.2201, 0.8975], ["O", 0.3503, 0.1696, 0.6293], ["O", 0.149, 0.4987, 0.9131], ["O", 0.3563, 0.9356, 0.7469], ["In", 0.7776, 0.9982, 0.7797], ["O", 0.161, 0.3117, 0.6283], ["Pr", 0.6635, 0.6044, 0.6643], ["Pr", 0.3138, 0.4157, 0.9227], ["O", 0.0461, 0.8619, 0.6844], ["O", 0.6539, 0.8331, 0.9636], ["Pr", 0.26, 0.182, 0.8595], ["O", 0.3357, 0.6825, 0.9629], ["O", 0.617, 0.8055, 0.7578], ["O", 0.5346, 0.2694, 0.7599], ["O", 0.197, 0.5755, 0.8492], ["O", 0.8243, 0.1626, 0.9643], ["O", 0.1949, 0.488, 0.7549], ["O", 0.155, 0.3327, 0.9636], ["In", 0.9476, 0.9707, 0.8194], ["O", 0.9901, 0.3419, 0.7997], ["O", 0.5066, 0.2376, 0.8792], ["In", 0.1781, 0.0471, 0.6572], ["O", 0.6797, 0.3386, 0.6302], ["O", 0.0094, 0.7017, 0.9127], ["In", 0.0054, 0.7332, 0.7736], ["In", 0.0112, 0.6822, 0.658], ["Pr", 0.3019, 0.0939, 0.7819], ["In", 0.5132, 0.8617, 0.9327], ["In", 0.7705, 0.5021, 0.7271], ["O", 0.6402, 0.9666, 0.8925], ["O", 0.1619, 0.8275, 0.965], ["In", 0.8524, 0.3406, 0.6598], ["O", 0.5495, 0.3195, 0.6944], ["O", 0.9875, 0.0041, 0.9659], ["In", 0.1089, 0.2721, 0.7727], ["O", 0.6641, 0.8183, 0.6308], ["O", 0.6635, 0.3413, 0.9636], ["Pr", 0.5778, 0.1286, 0.7271], ["O", 0.6847, 0.157, 0.6794], ["O", 0.3332, 0.6692, 0.6299], ["O", 0.8117, 0.338, 0.7395], ["O", 0.5658, 0.3713, 0.8185], ["Pr", 0.9666, 0.4056, 0.8688], ["O", 0.8454, 0.8439, 0.913], ["O", 0.493, 0.4933, 0.6302], ["Pr", 0.4883, 0.174, 0.9293], ["In", 0.5688, 0.7375, 0.7155], ["Pr", 0.1772, 0.7895, 0.8424], ["In", 0.5931, 0.4454, 0.8618], ["Pr", 0.9891, 0.0183, 0.7126], ["O", 0.8241, 0.6641, 0.9641], ["In", 0.3556, 0.8375, 0.6584], ["O", 0.0144, 0.6447, 0.733], ["O", 0.6308, 0.0711, 0.7786], ["O", 0.77, 0.2452, 0.8405], ["Pr", 0.2282, 0.4702, 0.6634], ["O", 0.1783, 0.8412, 0.63], ["O", 0.8323, 0.1628, 0.6312], ["In", 0.191, 0.8458, 0.7155], ["O", 0.5104, 0.0025, 0.6303], ["O", 0.0917, 0.9347, 0.747], ["O", 0.4082, 0.5957, 0.8042], ["O", 0.3483, 0.8921, 0.9117], ["In", 0.8634, 0.7166, 0.8789], ["O", 0.7629, 0.8575, 0.6898], ["O", 0.1489, 0.1697, 0.8086], ["In", 0.6985, 0.9795, 0.6604], ["O", 0.5053, 0.0082, 0.9636], ["O", 0.7941, 0.5631, 0.7747], ["Pr", 0.0975, 0.9528, 0.9319]]}, "definitions": "The barrier for holes is the channel's valence edge less the insulator's, and that for electrons is the insulator's conduction edge less the channel's. By our own rule, the glass's valence edge passes over one filled level for every 20 anions, which in oxides usually puts it 0.2 to 0.7 eV under the highest, and with nitrogen can put it further. Its conduction edge passes over up to as many empty levels that are spread over fewer than ten atoms.", "notes_on_the_results": {"why_null": "Most of this design's stacks have no gap, so charge can cross their interfaces and pin the line-up. The mean barriers are left null, as are those of each stack with no gap."}, "run_times": ["r²SCAN and HSE06 on the channel's crystal in our DFT code (8 atoms): 8 s on 16 vCPUs (Intel Xeon).", "melt, quench and vibrations of the glass with PET-MAD, 6 runs (105 atoms): 1,706 to 2,085 s each on 4 vCPUs (AMD EPYC).", "r²SCAN relaxation of the glass in our DFT code, 6 runs (105 atoms): 216 to 1,090 s each on 16 vCPUs (AMD EPYC, Intel Xeon).", "levels of the glass in our DFT code, once with HSE06 and twice with dielectric-dependent PBE0, 6 runs (105 atoms): 277 to 607 s each on 16 vCPUs (AMD EPYC, Intel Xeon).", "melt and quench of the insulator on the channel with PET-MAD, 10 runs (280 atoms): 683 to 3,486 s each on 16 vCPUs (AMD EPYC, Intel Xeon).", "r²SCAN relaxation of the stack in our DFT code, 10 runs (376 atoms): 367 to 874 s each on 16 vCPUs (AMD EPYC, Intel Xeon)."]}